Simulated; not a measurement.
{"formula": "KOsONCl5", "space_group": "P2_1/m", "property": "electric field gradients and quadrupole couplings", "method": {"name": "r²SCAN+rVV10", "program": "dft", "known_error": "These runs use the DFT code's usual PAW data, as the ground state did."}, "notes": ["The gradients are for atoms at rest. Vzz is the tensor's principal value of largest size. A coupling is the size of eQVzz/h, for the isotope's tabulated quadrupole moment Q (Stone, IAEA, INDC(NDS)-0833, 2021). A site's number counts its element's sites in the structure's order.", "Spin–orbit coupling is left out, which can move the gradients at and beside Os. In our tests it moved some heavy elements' by next to nothing, and Bi's in Bi₂Se₃ by over half.", "We haven't compared a gradient at Os with measurement, so the known error doesn't cover it.", "The gradients are those of the magnetic state, whose order, uneven filling of the orbitals or slight distortion can give a site a gradient or an asymmetry that the structure's symmetry forbids. Where it makes a site's atoms differ, the largest is given. An NQR line leaves out the hyperfine field of that order, which would split it.", "The gradient at Os depends on how its open d shell is filled, which spin–orbit coupling, left out here, can change. In our tests on four salts of Fe with nearly degenerate d orbitals, the splittings were mostly 1.6 to 3 times too large.", "The remaining notes are on the crystal's structure and ground state.", "Without a U, the gap in r²SCAN+rVV10 of a compound with moments on an open d shell can be several times too narrow.", "The magnetic orders were compared without spin–orbit coupling, which is strong on Os, and can change which is lowest.", "r²SCAN+rVV10 can choose the wrong magnetic order, or give one to a crystal that really has none."], "structure": {"cell": {"a": 5.763, "b": 6.783, "c": 11.186, "beta": 100.55}, "sites": [["K", "2e", 0.2314, 0.25, 0.4112], ["Os", "2e", 0.0556, 0.25, 0.7705], ["O", "2e", 0.4386, 0.25, 0.9774], ["N", "2e", 0.2842, 0.25, 0.8972], ["Cl", "2e", 0.7555, 0.25, 0.5935], ["Cl", "4f", 0.1594, 0.5049, 0.1544], ["Cl", "4f", 0.2397, 0.007, 0.6705]], "relaxed_in": "r²SCAN+rVV10", "starting_structure": "a calculated one from the Open Quantum Materials Database"}, "values": {"sites": {"K": {"Vzz_1e21_V_per_m2": 0.67, "asymmetry": 0.35, "isotope": "39K", "quadrupole_coupling_size_MHz": 0.981, "highest_NQR_line_MHz": 0.5}, "Os": {"Vzz_1e21_V_per_m2": -27.6, "asymmetry": 0.01, "Vzz_axis": "towards a neighbouring N", "isotope": "189Os", "quadrupole_coupling_size_MHz": 573, "highest_NQR_line_MHz": 287}, "O": {"Vzz_1e21_V_per_m2": 7.93, "asymmetry": 0.04, "isotope": "17O", "quadrupole_coupling_size_MHz": 4.91, "highest_NQR_line_MHz": 1.47}, "N": {"Vzz_1e21_V_per_m2": -2.82, "asymmetry": 0.06, "isotope": "14N", "quadrupole_coupling_size_MHz": 1.39, "highest_NQR_line_MHz": 1.07}, "Cl1": {"Vzz_1e21_V_per_m2": 17.4, "asymmetry": 0.15, "isotope": "35Cl", "quadrupole_coupling_size_MHz": 34.3, "highest_NQR_line_MHz": 17.2}, "Cl2": {"Vzz_1e21_V_per_m2": 22.2, "asymmetry": 0.38, "isotope": "35Cl", "quadrupole_coupling_size_MHz": 43.9, "highest_NQR_line_MHz": 22.4}, "Cl3": {"Vzz_1e21_V_per_m2": 21.6, "asymmetry": 0.27, "isotope": "35Cl", "quadrupole_coupling_size_MHz": 42.7, "highest_NQR_line_MHz": 21.6}}}, "ground_state": {"method": "r²SCAN+rVV10", "program": "dft", "energy_above_hull_meV_per_atom": 17, "magnetic_order": "antiferromagnetic"}, "notes_on_the_results": {"notes": ["By Löwdin's projections in the DFT code, Os's d orbitals hold 6.26 electrons, and dxy + dx²−y² − (dxz + dyz)/2 − dz² is +0.01, with z along the axis of Vzz. These counts move charge from anions to cations, so they compare only between sites with like neighbours, and to about 0.03 electron. A positive imbalance makes Vzz more positive, but uneven p orbitals, which aren't counted, often outweigh it.", "The remaining notes are on the crystal's structure and ground state.", "Started from a learned potential's guess instead, DFT relaxes the crystal into another form, with space group P2_1/m and 24.91 Å³ per atom, which is 4 meV per atom lower."]}, "run_times": {"this_property": ["r²SCAN+rVV10 single point with electric field gradients (36 atoms, 56 k-points, spin-polarised): 73 s on 16 vCPUs (Intel Xeon).", "r²SCAN+rVV10 single point (36 atoms, 56 k-points, spin-polarised): 3.0 min on 16 vCPUs (Intel Xeon).", "Together these used 67 vCPU-minutes."]}}